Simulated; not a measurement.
{"formula": "Cs4CeF7", "space_group": "C2/m", "property": "band gap", "method": {"name": "HSE06, without phonons or spin–orbit coupling", "program": "dft", "known_error": "We have no test on such magnets, and in our tests on 44 magnetic insulators of 3d metals HSE06 missed the measured gap by 0.7 eV on average."}, "notes": ["The remaining notes are on the crystal's structure and ground state.", "r²SCAN+U can choose the wrong magnetic order, or give one to a crystal that really has none."], "caution": "The crystal's structure or ground state is in some doubt; see the notes after the results.", "structure": {"cell": {"a": 14.724, "b": 4.708, "c": 11.22, "beta": 123.55}, "sites": [["Cs", "4i", 0.2767, 0, 0.66], ["Cs", "4i", 0.4242, 0, 0.2701], ["Ce", "2a", 0, 0, 0], ["F", "2b", 0, 0.5, 0], ["F", "4i", 0.0245, 0, 0.2198], ["F", "4i", 0.1839, 0, 0.1171], ["F", "4i", 0.3599, 0, 0.4742]], "relaxed_in": "r²SCAN+U (U = 1 eV on Ce)", "starting_structure": "a calculated one from the Alexandria database"}, "values": {"band_gap_eV": 3.64, "gap_type": "direct", "valence_top_at": "Γ", "conduction_bottom_at": "Γ", "least_direct_gap_eV": 3.64, "sizes_of_the_largest_moments_within_atomic_spheres_μB": {"Ce": 0.93}}, "ground_state": {"method": "r²SCAN+U", "program": "dft", "energy_above_hull_meV_per_atom": 63, "band_gap_eV": 2.21, "magnetic_order": "ferromagnetic", "kind_of_order_is_decided_in_this_method": false}, "notes_on_the_results": {"notes": ["Both edges belong to the majority spin.", "The remaining notes are on the crystal's structure and ground state.", "Started from a learned potential's guess instead, DFT relaxes the crystal into another form, with space group C2/m and 25.11 Å³ per atom, which is 3 meV per atom lower.", "The magnetic order is undecided, since the lowest states are too close to rank with confidence."]}, "run_times": {"this_property": ["HSE06 single point with band energies (12 atoms, 24 k-points, bands at 3 k-points, spin-polarised): 2.5 min on 16 vCPUs (Intel Xeon)."]}}